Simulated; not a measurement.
{"material": "amorphous Si₅₆B₄₄ oxide", "nominal_atomic_percent": {"B": 15.83, "O": 64.03, "Si": 20.14}, "how_its_cells_were_made": "The learned potential PET-MAD-S 1.6 cooled 6 melts of about 101 atoms (starting temperature 4300 to 4500 K) at 120 K/ps, with its pressure corrected to DFT's, to 45% of their starting temperature, and then to 300 K in a few ps. VASP, in r²SCAN+rVV10 without spin, then relaxed each glass's atoms and volume at 0 K. Springs kept the hot anions from pairing. So fast a quench leaves more disorder than a real glass has, and the composition may really crystallise or unmix.", "cell": "Number 6 of 6. One cell's values scatter about the glass's.", "atoms_in_the_cell": {"B": 16, "O": 66, "Si": 21}, "structure": {"method": "A learned potential's quench, last relaxed in r²SCAN+rVV10 by our DFT code.", "cubic_cell_side_angstrom": 11.687, "positions_angstrom": {"B": [[8.83, 0.98, 5.96], [4.59, 3.48, 5.54], [10.35, 3.89, 10.91], [3.97, 10.66, 1.15], [3.61, 6.56, 2.6], [8.95, 9.88, 3.58], [1.48, 9.05, 0.6], [11.11, 1.45, 6.68], [5.72, 2.55, 0.69], [1.15, 0.02, 7.97], [10.19, 0.32, 0.51], [4.31, 3.79, 7.96], [7.61, 7.35, 8.87], [3.21, 10.36, 7.56], [3.52, 5.67, 4.98], [0.9, 6.19, 9.12]], "O": [[9.97, 4.05, 3.85], [6.64, 8.33, 9.09], [11.26, 2.53, 5.83], [2.13, 5.15, 11.45], [0.07, 6.89, 9.95], [1.96, 7.84, 0.14], [5.39, 11.15, 4.81], [1.67, 9.34, 1.94], [6.95, 1.14, 3.49], [3.37, 4.77, 7.93], [5.07, 8.58, 4.44], [8.81, 2.12, 5.19], [4.93, 9.85, 1.74], [0.06, 6.24, 0.89], [6.47, 8.35, 6.59], [4.88, 3.25, 6.86], [1.73, 6.86, 8.26], [3.6, 4.32, 5.14], [0.88, 11.19, 9.2], [3.71, 10.64, 11.5], [10.52, 9.6, 9.71], [9.97, 5.2, 10.91], [2.87, 6.46, 5.91], [6.97, 7.99, 1.87], [9.94, 0.7, 6.72], [0.94, 4.82, 9.17], [9.36, 2.96, 10.74], [7.08, 6.3, 8.2], [11.64, 3.48, 11.14], [5.84, 10.7, 10.04], [2.38, 6.15, 2.19], [2.17, 11.19, 7.22], [9.05, 1.02, 0.77], [3.55, 10.11, 8.87], [10.72, 1.55, 3.45], [0.88, 11.38, 3.47], [9.99, 10.72, 3.91], [5.68, 8.43, 11.42], [3.96, 9.79, 6.57], [7.76, 0.14, 5.88], [0.82, 9.9, 11.46], [4.35, 7.14, 8.08], [2.34, 2.79, 10.29], [6.93, 2.4, 0.06], [9.21, 8.62, 3.09], [10.71, 0.15, 10.95], [3.95, 0.85, 9.68], [4.03, 6.24, 3.84], [7.65, 10.27, 3.77], [5.59, 2.79, 2.02], [8.09, 9.54, 10.83], [8.89, 7.56, 9.23], [9.92, 7.8, 11.57], [0.47, 1.09, 7.46], [8.72, 6.01, 2.49], [7.37, 7.18, 4.31], [4.56, 2.47, 11.67], [4.69, 3.3, 9.18], [7.36, 3.9, 3.56], [2.97, 10.06, 4.17], [10.84, 11.4, 1.54], [5.28, 2.74, 4.64], [8.88, 3.56, 1.49], [4.43, 7.23, 1.73], [5.58, 6.25, 5.98], [3.16, 11.43, 1.95]], "Si": [[5.83, 7.07, 7.43], [11.02, 0.0, 3.11], [5.5, 8.37, 1.33], [8.73, 4.42, 2.86], [4.34, 9.92, 5.0], [3.06, 6.3, 7.52], [2.14, 10.57, 2.9], [10.23, 2.62, 4.57], [4.24, 11.0, 10.02], [6.92, 11.55, 4.5], [11.61, 10.63, 10.35], [8.52, 2.48, 0.34], [8.09, 7.45, 2.9], [3.9, 2.37, 10.22], [9.37, 8.68, 10.32], [6.33, 2.64, 3.45], [6.11, 7.6, 5.18], [6.55, 9.3, 10.38], [1.68, 6.36, 0.76], [10.84, 6.51, 11.26], [1.36, 4.04, 10.53]]}}, "density": {"method": "The volume that VASP's r²SCAN+rVV10 gave after the learned potential's quench.", "known_error": "It was 4% from the measured density (root mean square) in 45 oxide glasses and dense films.", "caution": "Some of these results are doubtful; see the notes after them.", "g_per_cm3": 1.89, "notes_on_the_results": {"caution": ["In this cell, 12% of the volume lies over 2.2 Å from any atom, where another cell of this glass has 4%. Such holes can put the density, the conductivity and the dielectric constants far under a dense film's."]}}, "thermal_conductivity": {"method": "Calculated by the harmonic theory of Allen and Feldman, in r²SCAN+rVV10 without spin, by our plane-wave PAW DFT code. That relaxed the cell's atoms again at its volume, to 0.003 eV/Å, and found its force constants by perturbation theory, at 500 eV and Γ. They were interpolated to 4×4×4 wavevectors, with the long-ranged forces of the Born charges. A mode's diffusivity sums its couplings to the others by the heat flux, and we gave that sum's delta function a Gaussian's standard deviation of 1.7 meV, which is four spacings of the lower half of the modes. The modes have Bose–Einstein statistics, and the structure is frozen at every temperature. Anharmonicity, the long free paths of sound waves, any electrons' heat and a film's interfaces are left out.", "known_error": "It usually reads low, and it failed its check on films. For about 55 bulk oxide glasses at room temperature, it gave a median 0.8 of the measured value, and 0.65 to 1.1 for eight in ten. About a quarter of those were measured as diffusivities, which we multiplied by our own heat capacities. For 19 oxide and nitride films the median was 0.8 too, but that range was 0.5 to 1.6, and it predicted the changes between one laboratory's films no better than assuming none. In–Zn and In–Ga–Zn oxides read 0.45 to 0.75, and no oxide of Hf or Zr could be checked. Other temperatures are nearly unchecked, and the cold values can be much lower still, as Si₃N₄'s was at 100 K.", "at_300_k_w_per_m_k": 0.651, "along_x_y_and_z_at_300_k_w_per_m_k": [0.706, 0.556, 0.691], "by_temperature_w_per_m_k": {"100 K": 0.33, "150 K": 0.449, "200 K": 0.535, "250 K": 0.6, "300 K": 0.651, "400 K": 0.725, "500 K": 0.776, "600 K": 0.811}}, "dielectric_response": {"method": "Perturbation theory in r²SCAN+rVV10 by our DFT code, on a shifted 2×2×2 mesh, with the ions' part from the harmonic modes at Γ. One soft mode can dominate that part in a cell.", "known_error": "These weren't themselves checked against measurements. In 356 oxide cells both constants were a median 2% above those of a method in VASP, whose static constant erred by about 25% against measured oxides. That one was 1.6 to 1.8 times too high for five of nine films with much La or Zr, and only 0.4 to 0.6 of the four highest measured constants, those of Nb₂O₅, SrTa₂O₆, LaLuO₃ and a bismuth borate.", "electronic_dielectric_constant": 2.01, "static_dielectric_constant": 3.48, "mean_born_charges_e": {"B": 2.2, "O": -1.54, "Si": 3.17}}, "run_times": ["r²SCAN+rVV10 relaxation, perturbation theory with a field and Allen–Feldman sums in our DFT code (103 atoms): 758 s on 16 vCPUs (AMD EPYC)."]}